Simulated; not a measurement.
{"formula": "Ta3Mo2Ir", "space_group": "P4/mmm", "property": "orbital make-up of the electronic states", "method": {"name": "r²SCAN, with Löwdin's projections of the states", "program": "our DFT code", "known_error": "In our tests on 61 crystals, our DFT code and VASP agreed within 0.05 eV on a centre and 1 point on a share nine times in ten, but another choice of orbitals often changes a share by 10 to 60% of itself, and typically moves a centre by 0.1 eV, or by 0.3 for an early metal's d and 0.7 for a metal's p."}, "notes": ["Our DFT code projects the states on free atoms' orbitals, made orthogonal by Löwdin's method, and our own script averages over energy, so counts and shares are approximate.", "A shell's centre is the mean energy of the middle 80% of its filled states, over all its element's atoms, and its marks are the means around their 10% and 90% points. Its count includes its share of the bonds, so a formally empty shell has one too.", "Energies are from the Fermi level, and states are counted down to −12 eV, or −17 for Ta 5d and Mo 4d. A shell may have gaps between its marks, so its centre is a mean and needn't be a level. Weight in a distant band can pull a mark far out, and the centre too.", "Densities of states are of both spins, and are converged to about 5%, except beside narrow peaks and in dips. Those at the Fermi level are averaged over about 0.1 eV, so beside a steep edge they take in its tail.", "The rest of the states lies in shells that aren't named, such as most elements' outer s, or in no orbital, as between the atoms. Most metals' empty p shells aren't projected on, so their neighbours' counts and shares take in part of that weight.", "These states are calculated without spin–orbit coupling, which would split Ir 5d and Ta 5d."], "values": {"filled_shells": {"Ta 5d": {"electrons_per_atom": 3.8, "centre_eV": -2.71, "lower_mark_eV": -5.1, "upper_mark_eV": -0.8}, "Mo 4d": {"electrons_per_atom": 5.4, "centre_eV": -2.21, "lower_mark_eV": -4.3, "upper_mark_eV": -0.6}, "Ir 5d": {"electrons_per_atom": 7.9, "centre_eV": -3.82, "lower_mark_eV": -5.5, "upper_mark_eV": -1.3}}, "states_at_the_fermi_level_per_eV_per_atom": 0.67, "mean_states_per_eV_per_atom_in_ranges_from_the_fermi_level": {"−1.5 to 0 eV": 0.88, "−0.3 to 0 eV": 0.73, "0 to 0.3 eV": 0.44, "0 to 1.5 eV": 0.64}, "shares_at_the_fermi_level_percent": {"Mo 4d": 44, "Ta 5d": 29, "Ir 5d": 16, "the rest": 11}, "states_at_the_fermi_level_per_eV_per_atom_of_its_element": {"Ta 5d": 0.38, "Mo 4d": 0.88, "Ir 5d": 0.64}}, "structure": {"cell": {"a": 3.222, "c": 9.535}, "sites": [["Ta", "1a", 0, 0, 0], ["Ta", "2g", 0, 0, 0.3311], ["Mo", "2h", 0.5, 0.5, 0.1708], ["Ir", "1d", 0.5, 0.5, 0.5]], "relaxed_in": "r²SCAN", "starting_structure": "a calculated one from the Alexandria database"}, "ground_state": {"method": "r²SCAN", "program": "our DFT code", "energy_above_hull_meV_per_atom": 60, "magnetic_order": "none"}, "notes_on_the_results": {"notes": ["Within 1.5 eV of the Fermi level the density of states, per eV and atom and averaged over about 0.1 eV, is highest (1.29) at the lower end of that range. Within 1.5 eV of the Fermi level it is lowest (0.39) at +0.20 eV.", "The remaining notes are on the crystal's structure and ground state.", "The crystal lies 60 meV per atom above another structure of this formula, one built by analogy with a form of Ta₃Mo₂Al, in space group Cmmm."]}, "run_times": {"this_property": ["Our DFT code, r²SCAN single point with density of states (6 atoms, 484 k-points, 2,800-point k-mesh for the density of states): 39 s on 4 vCPUs (Intel Xeon)."]}}